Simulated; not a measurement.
{"formula": "Y3Fe2Ge4", "space_group": "C2/m", "property": "relaxed structure and formation energy", "method": {"name": "r²SCAN", "program": "dft", "known_error": "On magnetic metals in our tests, it missed measured formation enthalpies by 0.08 eV per atom and volumes by 2% on average. Its competing phases and elements may have used any of our builds. Put on one zero, their energies agreed within 0.13 meV per atom in nine of ten, but about one magnetic run in fifty ended in another state."}, "notes": ["A learned potential took the relaxation's first steps, and DFT finished it. No distortion of lower symmetry was looked for, except any that an order of spins or orbitals brings, so the crystal may be unstable against one.", "The hull is built from a list of measured and predicted phases of these elements, in the same method. Most of those were relaxed by a learned potential and then loosely by DFT, which in a few left the potential's cell as it was.", "In our tests the cohesive energies of 22 transition metals missed by 0.4 eV per atom on average, and a compound carries its elements' errors in proportion.", "The states at the Fermi level are averaged over about 0.1 eV.", "A label such as Y1 counts that element's sites, in the structure's order.", "The formation energy is relative to hcp Y (ferromagnetic in r²SCAN, unlike the real metal; the moments lower that metal by about 40 meV per Y atom), ferromagnetic bcc Fe and diamond Ge.", "Our list of phases has no other structure of this formula, so none was compared.", "r²SCAN puts the magnetic metals Cr, Fe and Co too low in energy beside many of their compounds, so one that has been made can seem unstable, most of all where that element is among its competing phases. In our tests, the formation energies of CoSb, Co₂P, Zr₂Co, HfCo₂, FeGe, FeSi and Cr₃Si lay about 0.1 to 0.2 eV per atom above measured ones, but those of Pt's alloys with Cr or Fe (CrPt₃, FePt, FePt₃ and Fe₃Pt) lay about as far below.", "A non-collinear magnetic order, of which none was calculated, may be lower.", "r²SCAN can give a metal moments that are too large, or that the real one lacks, and can choose the wrong order."], "caution": "Some of these results are doubtful; see the notes after them.", "structure": {"cell": {"a": 10.763, "b": 4.196, "c": 8.161, "beta": 108.6}, "sites": [["Y", "2a", 0, 0, 0], ["Y", "4i", 0.3744, 0, 0.3062], ["Fe", "4i", 0.3155, 0, 0.6439], ["Ge", "4i", 0.097, 0, 0.4036], ["Ge", "4i", 0.2907, 0, 0.9239]], "relaxed_in": "r²SCAN", "before_relaxation": {"source": "a calculated one from the Alexandria database", "space_group": "C2/m", "cell": {"a": 10.61, "b": 4.22, "c": 8.026, "beta": 108.26}, "sites": [["Y", "2a", 0, 0, 0], ["Y", "4i", 0.3787, 0, 0.3062], ["Fe", "4i", 0.3143, 0, 0.6354], ["Ge", "4i", 0.1025, 0, 0.4033], ["Ge", "4i", 0.2882, 0, 0.9161]]}}, "values": {"formation_energy_eV_per_atom": -0.657, "energy_above_hull_meV_per_atom": 40, "cohesive_energy_eV_per_atom": 4.79, "band_gap_eV": 0.0, "states_at_fermi_level_per_eV_per_atom": 0.45, "unenhanced_sommerfeld_coefficient_mJ_per_K2_per_mol_of_atoms": 1.06, "density_g_per_cm3": 6.36, "volume_Å3_per_atom": 19.41, "magnetic_order": "antiferromagnetic", "kind_of_order_is_decided_in_this_method": true, "net_moment_μB_per_formula_unit": 0.0, "dimensions_of_bonding": 3, "is_polar": false, "nearest_neighbours_Å": {"Fe–Ge": 2.38, "Y–Ge": 2.96}, "neighbours": {"Y1": "8 Ge (4 at 2.99, 2 at 3.12 and 2 at 3.38 Å)", "Y2": "8 Ge at 2.96 to 3.33 Å, 4 Fe (1 at 3.02, 2 at 3.05 and 1 at 3.23 Å) and 1 Y at 3.44 Å", "Fe": "4 Ge (3 at 2.38 and 1 at 2.54 Å), 4 Y (1 at 3.02, 2 at 3.05 and 1 at 3.23 Å) and 2 Fe at 3.13 Å", "Ge1": "3 Fe (2 at 2.38 and 1 at 2.54 Å), 1 Ge at 2.99 Å and 6 Y at 3.09 to 3.33 Å", "Ge2": "1 Fe at 2.38 Å, 2 Ge at 2.72 Å and 6 Y (1 at 2.96, 4 at 2.99 and 1 at 3.38 Å)"}, "lowest_mixture_of_other_formulas": [{"formula": "YFe2Ge2", "space_group": "I4/mmm", "share_of_atoms": 0.556, "formation_energy_eV_per_atom": -0.473, "structure_is_from": "the Materials Project"}, {"formula": "YGe", "space_group": "Cmcm", "share_of_atoms": 0.444, "formation_energy_eV_per_atom": -0.977, "structure_is_from": "the Materials Project"}], "energy_above_that_mixture_meV_per_atom": 40}, "notes_on_the_results": {"notes": ["The relaxed crystal is itself among the listed phases, one from Alexandria.", "In its magnetic order, a distortion strains the crystal by up to 0.2% and shifts atoms by up to 0.03 Å, which is averaged out in the structure that is given."]}, "run_times": {"relaxation_and_ground_state": ["The learned potential PET-OMat, first guess at the structure, which DFT may not use (9 atoms): 9 s on 4 vCPUs (AMD EPYC).", "r²SCAN single point, 2 runs (9 atoms): 13 s (240 k-points, light settings) and 34 s (60 k-points, spin-polarised) on 4 vCPUs (AMD EPYC).", "r²SCAN single point, 27 runs (spin-polarised): from 9 s (9 atoms, 288 k-points, light settings) to 73 s (18 atoms, 270 k-points) on 16 vCPUs (AMD EPYC), summing to 11 min.", "r²SCAN relaxation, 6 runs: from 16 s (9 atoms, 240 k-points, 7 steps) to 3.5 min (18 atoms, 140 k-points, spin-polarised, 11 steps) on 16 vCPUs (AMD EPYC), summing to 8.6 min.", "r²SCAN single point with band energies (18 atoms, 270 k-points, bands at 370 k-points, spin-polarised): 2.0 min on 16 vCPUs (AMD EPYC).", "Together these used 5.8 vCPU-hours."]}}